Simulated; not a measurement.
{"formula": "SnO2", "space_group": "P4_2/mnm", "property": "large polarons", "method": {"name": "r²SCAN, by Fröhlich's model and Feynman's solution of it, from the band masses, the Born charges and the vibrations at Γ", "program": "dft", "known_error": "In our tests on six simple semiconductors and halides, the electrons' coupling lay within 20% of the value that follows from measurements in five (listed by Devreese, arXiv:cond-mat/0004497) and was half of it in CuCl (whose measured phonon we took from memory), and holes, edges of d or f bands and compounds of Pb, Bi or Po weren't tested."}, "notes": ["Spin–orbit coupling is left out. Where the edge is made of the p, d or f levels of Sn, it can change a mass severalfold, and the other values change with the mass.", "Masses are in electron masses, at the polar phonons' energy from each band edge, and α is the Fröhlich coupling. The model leaves out short-range forces, which can trap a carrier whatever its α.", "The remaining notes are on the crystal's structure and ground state.", "The gap of an oxide of Zn, Cd, In or tetravalent Sn in r²SCAN is often half the real one."], "caution": "Some of these results are doubtful; see the notes after them.", "structure": {"cell": {"a": 4.76, "c": 3.201}, "sites": [["Sn", "2a", 0, 0, 0], ["O", "4f", 0.3059, 0.3059, 0]], "relaxed_in": "r²SCAN", "starting_structure": "a measured one from the Crystallography Open Database"}, "values": {"electron_frohlich_coupling": 1.01, "electron_polaron_binding_meV": 73, "electron_polaron_mass_m_e": 0.26, "hole_frohlich_coupling": 2.63, "hole_polaron_binding_meV": 196, "hole_polaron_mass_m_e": 2.6, "mean_longitudinal_polar_phonon_meV": 72}, "ground_state": {"method": "r²SCAN", "program": "dft", "energy_above_hull_meV_per_atom": 0, "magnetic_order": "none"}, "notes_on_the_results": {"notes": ["ε∞ is 4.12 and ε₀ is 11.1, and 1/ε∞ − 1/ε₀, as a mean over directions, is 0.153. The longitudinal polar modes that screen most lie between 41 and 92 meV.", "Electrons, at Γ: the conductivity mass is 0.22, and α uses ⟨√m⟩² = 0.22. Summed over the polar modes, α is 1.01, and with a mean phonon of 72 meV the length √(ħ/2mω) is 15.6 Å. The polaron is bound by 73.0 meV, and its mass is 0.26.", "Holes, at Γ: the conductivity mass is 1.5, and α uses ⟨√m⟩² = 1.5. Summed over the polar modes, α is 2.63, and with a mean phonon of 72 meV the length √(ħ/2mω) is 5.9 Å. That is only a few atomic spacings, so the model's values are rough, and the carrier may well trap itself and hop. The polaron is bound by 196 meV, and its mass is 2.6."]}, "run_times": {"this_property": ["r²SCAN DFPT Γ-point phonons, permittivity and Born charges with their ground state (6 atoms, 192 k-points, 768-point k-mesh for the field's response in a reduced basis): 4.8 min on 4 vCPUs (Intel Xeon).", "r²SCAN single point with band energies (6 atoms, 175 k-points, bands at 49 k-points): 2 s on 4 vCPUs (AMD EPYC).", "Together these used 19 vCPU-minutes."]}}